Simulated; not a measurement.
{"formula": "AgGaSe2", "space_group": "I-42d", "property": "the elastic constants, and the bulk, shear and Young's moduli", "method": {"name": "small strains, starting from the crystal as relaxed in vdW-DF2", "program": "VASP 6.6.1", "run_in": "vdW-DF2", "as_run": ["VASP strained the relaxed crystal, in vdW-DF2."], "in_general": "The cell is strained slightly along each independent direction, its atoms are relaxed, and the elastic constants are read from the stresses, in the ground state's own method and magnetic order. The moduli are Hill's means for a dense polycrystal at 0 K. They say how a perfect crystal gives at first, and nothing of when it yields or breaks. Our DFT code, VASP or ABINIT gives the forces and stresses, and our own scripts fit the constants to them. Outside our DFT code they also relax the atoms, and they correct VASP's stress for its cutoff."}, "notes": ["VASP strained the relaxed crystal, in vdW-DF2."], "values": {"bulk_modulus_in_GPa": 40, "shear_modulus_in_GPa": 14, "Young's_modulus_in_GPa": 37}, "structure": {"cell": {"a": 6.266, "c": 11.538}, "sites": [["Ag", "4a", 0, 0, 0], ["Ga", "4b", 0, 0, 0.5], ["Se", "8d", 0.2814, 0.25, 0.125]], "relaxed_in": "vdW-DF2", "starting_structure": "a measured one from the Crystallography Open Database"}, "notes_on_the_results": {"notes": ["Elastic constants in GPa (atoms relaxed under strains of about 1%, x along a and y in the plane of a and b): C₁₁ = 54.5, C₁₂ = 34.3, C₁₃ = 34.1, C₃₃ = 47.4, C₄₄ = 18.1, C₆₆ = 20.1.", "A polycrystal, by Hill's mean: bulk modulus 40.0 GPa, shear modulus 13.9 GPa, Young's modulus 37.4 GPa, Poisson's ratio 0.34."]}, "run_times": {"this_calculation": ["The learned potential PET-OMat, finite-difference Hessian to precondition DFT's relaxation, 5 runs (8 atoms): 8 to 9 s each on 4 vCPUs (AMD EPYC), summing to 41 s.", "VASP, vdW-DF2 relaxation in a fixed cell for the elastic constants, 5 runs (8 atoms, 11×11×11 k-mesh): from 5.8 min (2 steps) to 48 min (5 steps) on 16 vCPUs, summing to 2.1 h.", "VASP, vdW-DF2 single point for the elastic constants (8 atoms, 11×11×11 k-mesh): 3.5 min on 16 vCPUs (Intel Xeon).", "Together these used 34 vCPU-hours."]}}